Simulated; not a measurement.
{"material": "amorphous SiO₂/largely crystalline HfO₂ with an oxide layer of 75% Nd and 25% Dy", "family": "dipole layers between amorphous silica and largely crystalline hafnia", "design": {"dopant": "Dy", "codopant": "Nd", "share": 75}, "added_cations_1e14_per_cm2": {"Dy": 1.81, "Nd": 5.44}, "method": "Learned potentials made this structure. NEP89 quenched the two films, and PET-MAD relaxed them, and then, with every mass set to 25 u, melted the middle of the stack at 5000 K, held it at 3200 K for 4.5 ps, cooled it to 1400 K in 9 ps and then to 100 K, and relaxed it. r²SCAN in our DFT code at 500 eV (PAW, Γ point, dipole correction) then relaxed it for up to 12 steps, towards 0.12 eV/Å. Atoms tagged 0 stayed where the potentials put them, and those tagged 2 moved as one body. The undoped stacks' and crystalline oxides' values were calculated beforehand in our DFT code, with the same PAW files. A threshold shift is the vacuum step of a blank, which is the same stack with a layer of HfO₂, less this stack's. The learned potential is poor for open 4f shells, so it melted Y in place of Dy, and only the DFT relaxation tells the two apart. There Dy is trivalent, with its 4f electrons held in the core, so their levels are left out of the gap. The learned potential is poor for open 4f shells, so it melted La in place of Nd, and only the DFT relaxation tells the two apart. There Nd is trivalent, with its 4f electrons held in the core, so their levels are left out of the gap.", "check_against_measurements": "This method missed its check: for six elements, differences between mean shifts were 0.32 V off, where 0.25 was allowed and predicting no change gives 0.44. That supports a large change's direction, and not its size. The other quantities are unchecked. Measured with Dy alone, in other stacks: about −0.25 V from a 1 nm cap, of which an unknown share reached the interface (Van Elshocht et al., Journal of Vacuum Science and Technology B 27, 209, 2009). No measured shift was compared for Nd.", "limits": "There is no silicon channel, gate metal or fixed charge, and the layer was put at the interface by hand. The potentials have no explicit long-range electrostatics. PET-MAD's energies favour large dipoles more than r²SCAN's do, so it probably exaggerates differences between layers. The slab's free faces can set its gap. The melt's height is fixed by an assumed volume for each oxide, which the added thickness mostly repeats.", "note": "This is one small glass. Its step scatters from glass to glass by 0.6 to 1.2 V, depending on the layer, so only the mean of many is a prediction. A state's shares are as our DFT code divides it among the atoms, and another division would give other shares.", "caution": "Some of these results are doubtful; see the notes after them.", "zero_of_the_shifts": "The blank only adds HfO₂ to HfO₂, which should shift nothing, yet its vacuum step lies 0.26 ± 0.05 V from that of the stack with no layer, for an unknown cause. So the zero of these shifts is unsure by about that much, and those from the blank were mostly more negative than the measured ones.", "threshold_shift_of_all_cells_V": {"mean": -0.584, "standard_error": 0.072, "cells": 128, "mean_from_the_stack_with_no_layer": -0.319}, "r2SCAN": {"vacuum_step_hafnia_less_silica_eV": -0.557, "slab_gap_eV": 4.374, "highest_filled_state_shares": {"O": 0.94, "Si": 0.0, "Hf": 0.03, "Dy": 0.01, "Nd": 0.02}, "lowest_empty_state_shares": {"O": 0.4, "Si": 0.01, "Hf": 0.37, "Dy": 0.0, "Nd": 0.22}, "threshold_shift_V": -1.138, "largest_force_left_eV_per_angstrom": 0.194, "dopants": {"Dy": {"effective_coordination_number": 5.76, "oxygen_bond_angstrom": 2.307, "share_of_its_oxygens_on_Si": 0.27, "share_of_its_oxygens_on_Hf": 0.55}, "Nd": {"effective_coordination_number": 5.42, "oxygen_bond_angstrom": 2.374, "share_of_its_oxygens_on_Si": 0.36, "share_of_its_oxygens_on_Hf": 0.68}}, "Si_O_Si_bridges": 42, "oxygens_on_one_Si": 12, "O_O_bonds": 0}, "structure_from_the_learned_potentials": {"cell_angstrom": [10.5, 10.5, 29.0], "elements": "O O O O O Si Si O O O O O O O Si O O Si O O O Si Si Si Si O O Si O O O Si O Si O O O O O O O Si O O O Si O Si O O Si Si O O Si O Si O O Si Si O O O Si O Si O O Si O Si O O O O Hf Hf O Hf Hf O O O O O O O O Hf O O Hf Hf O Hf O Hf Hf O O O Hf O Hf Hf O Hf O Hf O O O O Hf O Hf Hf O Hf O Hf O Hf O O O O O O O O O O O O O O O Hf Hf Hf O O O O O O Dy Nd O Nd O O Nd Nd O O Nd Dy O Nd O O", "tags": "00010000110000011110000101110100111110010010011010111110110100111001111021121221221111122221212221111121122211212212122211121112221211222121211211111111111111111111", "positions_angstrom": [[8.595, 2.858, 5.138], [7.49, 2.323, 7.449], [4.572, 2.184, 7.733], [1.176, 8.434, 16.09], [8.938, 7.068, 8.39], [7.246, 3.088, 6.04], [4.482, 1.883, 6.144], [7.182, 4.684, 6.322], [5.41, 7.827, 12.868], [5.993, 1.901, 10.147], [0.291, 10.341, 7.803], [3.583, 8.041, 5.687], [9.866, 8.601, 6.097], [5.073, 6.066, 6.251], [10.054, 2.414, 5.741], [9.879, 4.779, 11.615], [1.547, 6.188, 12.275], [4.631, 1.675, 9.253], [4.472, 0.106, 9.389], [5.875, 2.416, 5.46], [7.478, 7.368, 6.288], [3.532, 6.531, 6.291], [8.811, 2.454, 8.371], [4.638, 8.628, 11.741], [6.568, 6.095, 6.825], [8.718, 3.648, 9.453], [2.075, 9.608, 10.272], [3.284, 1.067, 15.532], [2.935, 6.519, 7.811], [8.405, 9.006, 12.814], [10.207, 0.818, 5.403], [3.209, 9.513, 6.274], [3.634, 2.607, 15.017], [8.326, 9.225, 11.218], [0.777, 9.119, 12.766], [10.325, 1.33, 17.942], [9.078, 1.163, 9.252], [2.65, 5.409, 5.477], [6.499, 6.269, 8.446], [3.428, 2.347, 10.053], [4.184, 0.282, 5.899], [2.167, 3.931, 6.018], [1.043, 5.63, 9.654], [8.343, 9.506, 7.916], [10.048, 2.59, 7.351], [7.66, 6.848, 9.445], [1.649, 3.704, 11.333], [9.527, 10.202, 8.813], [7.772, 5.747, 10.598], [0.786, 3.398, 5.314], [3.249, 3.703, 10.903], [1.909, 9.853, 11.893], [9.666, 9.404, 10.246], [4.26, 8.207, 10.22], [0.894, 5.19, 11.25], [2.064, 4.099, 7.652], [3.429, 9.384, 9.424], [1.597, 0.971, 11.974], [1.741, 9.798, 5.679], [8.504, 4.352, 10.895], [8.673, 8.107, 7.121], [3.147, 9.31, 7.876], [0.634, 2.928, 14.11], [6.204, 1.614, 12.886], [6.353, 0.932, 11.393], [3.262, 2.797, 5.613], [2.335, 5.307, 8.723], [5.466, 10.093, 11.687], [7.831, 0.325, 11.242], [7.147, 2.905, 13.418], [7.386, 8.211, 10.325], [0.245, 10.005, 6.213], [4.01, 2.754, 23.795], [2.184, 0.594, 19.018], [4.758, 7.68, 18.078], [1.568, 2.754, 23.855], [9.327, 1.079, 19.754], [2.717, 4.503, 23.43], [9.218, 8.003, 21.841], [1.103, 9.906, 17.466], [0.129, 6.252, 22.331], [9.258, 9.758, 23.791], [7.693, 0.648, 18.601], [2.62, 6.07, 19.475], [9.615, 9.414, 17.782], [7.778, 4.895, 18.725], [0.103, 4.137, 17.85], [9.258, 2.757, 23.794], [6.816, 2.755, 23.848], [2.716, 1.003, 23.429], [6.497, 1.006, 22.03], [5.149, 6.221, 20.16], [7.963, 4.505, 23.422], [3.904, 4.516, 19.528], [1.568, 9.751, 23.854], [0.131, 2.755, 22.325], [9.22, 1.011, 21.837], [8.69, 0.778, 16.711], [1.522, 2.618, 18.302], [7.527, 7.945, 19.116], [7.7, 3.449, 11.96], [7.895, 2.642, 16.873], [2.717, 8.002, 23.431], [4.514, 0.024, 15.772], [2.321, 2.433, 13.288], [5.379, 6.255, 22.321], [6.493, 4.506, 22.031], [7.964, 8.004, 23.423], [5.284, 2.87, 20.212], [6.701, 2.85, 18.554], [3.97, 1.006, 21.843], [2.739, 2.9, 19.901], [6.817, 6.256, 23.847], [4.01, 9.758, 23.801], [9.464, 7.996, 19.473], [3.968, 8.009, 21.844], [9.489, 4.444, 19.599], [7.966, 1.006, 23.421], [1.245, 1.004, 22.039], [0.132, 9.753, 22.324], [10.244, 6.225, 20.248], [6.463, 6.397, 18.332], [2.479, 0.616, 14.204], [5.379, 2.755, 22.322], [5.381, 4.5, 18.002], [1.992, 8.435, 18.613], [0.133, 2.714, 20.124], [1.243, 4.506, 22.044], [1.57, 6.252, 23.862], [4.013, 6.255, 23.798], [8.148, 2.77, 19.932], [6.818, 9.756, 23.849], [4.711, 9.74, 20.03], [10.226, 9.778, 20.235], [9.215, 4.511, 21.838], [3.966, 4.509, 21.841], [9.258, 6.254, 23.802], [2.784, 4.124, 17.662], [1.245, 7.999, 22.042], [3.907, 1.172, 19.778], [5.379, 9.756, 22.325], [3.618, 7.823, 19.708], [5.128, 1.448, 18.166], [6.495, 8.006, 22.032], [6.517, 4.0, 14.368], [8.389, 2.154, 14.183], [10.114, 0.136, 15.495], [2.845, 6.126, 15.526], [1.551, 6.302, 17.433], [10.012, 0.6, 13.326], [7.399, 9.903, 15.961], [4.554, 4.678, 15.669], [3.493, 4.9, 9.832], [3.275, 9.146, 12.507], [9.535, 4.043, 15.44], [6.041, 9.68, 14.107], [10.339, 6.12, 15.044], [9.915, 6.864, 17.836], [9.067, 7.881, 15.972], [1.582, 7.293, 14.117], [6.936, 6.784, 16.468], [5.843, 9.741, 17.813], [2.16, 1.195, 16.704], [3.874, 3.546, 12.371]]}, "structure_after_r2SCAN": {"cell_angstrom": [10.5, 10.5, 29.0], "elements": "O O O O O Si Si O O O O O O O Si O O Si O O O Si Si Si Si O O Si O O O Si O Si O O O O O O O Si O O O Si O Si O O Si Si O O Si O Si O O Si Si O O O Si O Si O O Si O Si O O O O Hf Hf O Hf Hf O O O O O O O O Hf O O Hf Hf O Hf O Hf Hf O O O Hf O Hf Hf O Hf O Hf O O O O Hf O Hf Hf O Hf O Hf O Hf O O O O O O O O O O O O O O O Hf Hf Hf O O O O O O Dy Nd O Nd O O Nd Nd O O Nd Dy O Nd O O", "tags": "00010000110000011110000101110100111110010010011010111110110100111001111021121221221111122221212221111121122211212212122211121112221211222121211211111111111111111111", "positions_angstrom": [[8.595, 2.858, 5.138], [7.49, 2.323, 7.449], [4.572, 2.184, 7.733], [1.56, 8.539, 15.944], [8.938, 7.068, 8.39], [7.246, 3.088, 6.04], [4.482, 1.883, 6.144], [7.182, 4.684, 6.322], [5.538, 7.85, 12.837], [5.731, 2.038, 10.306], [0.291, 10.341, 7.803], [3.583, 8.041, 5.687], [9.866, 8.601, 6.097], [5.073, 6.066, 6.251], [10.054, 2.414, 5.741], [9.91, 4.926, 11.598], [1.75, 6.088, 12.225], [4.548, 1.643, 9.235], [4.631, 0.053, 9.319], [5.875, 2.416, 5.46], [7.478, 7.368, 6.288], [3.532, 6.531, 6.291], [8.811, 2.454, 8.371], [4.629, 8.602, 11.797], [6.568, 6.095, 6.825], [8.797, 3.654, 9.444], [2.178, 9.615, 10.249], [3.798, 1.037, 15.42], [2.935, 6.519, 7.811], [8.352, 9.33, 12.718], [10.207, 0.818, 5.403], [3.209, 9.513, 6.274], [3.984, 2.61, 14.913], [8.219, 9.272, 11.107], [0.699, 9.07, 12.687], [10.755, 1.533, 17.611], [9.107, 1.173, 9.258], [2.65, 5.409, 5.477], [6.499, 6.269, 8.446], [3.177, 2.171, 9.862], [4.184, 0.282, 5.899], [2.167, 3.931, 6.018], [1.063, 5.691, 9.638], [8.343, 9.506, 7.916], [10.048, 2.59, 7.351], [7.676, 6.766, 9.452], [1.557, 3.643, 11.2], [9.527, 10.202, 8.813], [7.71, 5.628, 10.58], [0.786, 3.398, 5.314], [3.124, 3.525, 10.747], [1.914, 9.709, 11.867], [9.636, 9.45, 10.264], [4.371, 8.216, 10.23], [0.954, 5.189, 11.22], [2.064, 4.099, 7.652], [3.536, 9.364, 9.407], [1.711, 0.836, 12.07], [1.741, 9.798, 5.679], [8.586, 4.326, 10.902], [8.673, 8.107, 7.121], [3.147, 9.31, 7.876], [0.911, 2.836, 14.092], [6.465, 1.483, 12.914], [6.158, 0.912, 11.396], [3.262, 2.797, 5.613], [2.335, 5.307, 8.723], [5.15, 10.205, 11.875], [7.426, 0.161, 10.79], [7.365, 2.813, 13.443], [7.41, 8.089, 10.356], [0.245, 10.005, 6.213], [4.479, 2.978, 23.515], [2.637, 0.813, 18.787], [5.209, 7.935, 17.819], [2.037, 2.978, 23.576], [9.78, 1.306, 19.452], [3.187, 4.727, 23.15], [9.687, 8.227, 21.561], [1.506, 10.039, 17.299], [0.598, 6.476, 22.051], [9.728, 9.982, 23.511], [8.156, 0.944, 18.285], [3.103, 6.255, 19.179], [10.008, 9.62, 17.564], [8.204, 5.158, 18.524], [0.583, 4.369, 17.577], [9.727, 2.981, 23.514], [7.286, 2.979, 23.568], [3.186, 1.227, 23.149], [6.967, 1.23, 21.75], [5.604, 6.439, 19.884], [8.433, 4.729, 23.142], [4.363, 4.705, 19.287], [2.037, 9.975, 23.574], [0.6, 2.979, 22.045], [9.689, 1.235, 21.558], [9.08, 1.048, 16.345], [1.967, 2.766, 18.094], [7.922, 8.2, 18.909], [7.973, 3.285, 11.973], [8.424, 2.993, 16.689], [3.186, 8.226, 23.151], [5.02, 0.059, 15.815], [2.6, 2.264, 13.301], [5.848, 6.479, 22.041], [6.962, 4.73, 21.752], [8.433, 8.228, 23.143], [5.754, 3.104, 19.943], [7.176, 3.094, 18.307], [4.439, 1.23, 21.564], [3.196, 3.093, 19.688], [7.286, 6.48, 23.567], [4.48, 9.982, 23.521], [9.865, 8.224, 19.241], [4.438, 8.233, 21.564], [9.93, 4.69, 19.331], [8.436, 1.23, 23.141], [1.715, 1.228, 21.76], [0.602, 9.977, 22.044], [10.726, 6.446, 19.974], [6.898, 6.651, 18.041], [3.242, 0.476, 14.01], [5.849, 2.979, 22.042], [5.833, 4.745, 17.715], [2.397, 8.613, 18.447], [0.595, 2.927, 19.823], [1.713, 4.73, 21.764], [2.039, 6.476, 23.582], [4.482, 6.479, 23.518], [8.622, 3.004, 19.682], [7.287, 9.98, 23.569], [5.186, 9.959, 19.777], [10.692, 10.014, 19.948], [9.684, 4.735, 21.559], [4.435, 4.733, 21.561], [9.728, 6.478, 23.523], [3.276, 4.181, 17.425], [1.715, 8.223, 21.762], [4.385, 1.383, 19.506], [5.848, 9.98, 22.046], [4.088, 8.024, 19.445], [5.611, 1.671, 17.918], [6.964, 8.23, 21.752], [6.63, 3.935, 14.259], [8.602, 2.103, 14.268], [10.415, 0.133, 15.173], [3.133, 6.188, 15.369], [1.905, 6.539, 17.259], [10.086, 0.652, 13.095], [7.795, 10.099, 15.774], [4.768, 4.665, 15.587], [3.483, 4.774, 9.771], [3.15, 8.786, 12.471], [10.046, 4.208, 15.354], [6.313, 9.626, 14.084], [10.621, 6.301, 14.877], [10.268, 7.064, 17.628], [9.508, 8.16, 15.766], [1.897, 7.318, 13.985], [7.386, 7.191, 16.228], [6.42, 9.943, 17.693], [2.545, 1.184, 16.435], [3.888, 3.316, 12.138]]}, "notes_on_the_results": {"known_limit": "Where our DFT code holds a lanthanide's 4f shell in the core, it uses pslibrary's PAW files with an added f projector. That projector was set by agreement with VASP, so a repeat in VASP isn't wholly independent. "}, "run_times": ["melt and quench of 2 cells with the learned potential PET-MAD, 64 runs (164 atoms): 2,217 to 6,336 s each on 4 vCPUs (AMD EPYC, Intel Xeon).", "r²SCAN relaxation in our DFT code, 128 runs (164 atoms): 153 to 1,060 s each on 16 vCPUs (AMD EPYC, Intel Xeon).", "HSE06 single point in our DFT code, 4 runs (164 atoms): 430 to 1,171 s each on 16 vCPUs (AMD EPYC, Intel Xeon)."]}